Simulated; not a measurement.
{"formula": "AgGa2O2(AsO4)", "space_group": "C2/c", "property": "electric field gradients and quadrupole couplings", "method": {"name": "r²SCAN", "program": "dft", "known_error": "In our tests on 74 crystals, 83 quadrupole couplings of various elements lay typically 10% from the measured ones, and within 25% four times in five, though small ones can be far off."}, "notes": ["The gradients are for atoms at rest. Vzz is the tensor's principal value of largest size. A coupling is the size of eQVzz/h, for the isotope's tabulated quadrupole moment Q (Stone, IAEA, INDC(NDS)-0833, 2021). A site's number counts its element's sites in the structure's order.", "The remaining notes are on the crystal's structure and ground state.", "r²SCAN puts Cu's and Ag's filled d levels too high, so such a compound's gap is typically 0.8 to 1.5 eV too narrow, and can close."], "structure": {"cell": {"a": 8.933, "b": 11.287, "c": 5.834, "beta": 114.7}, "sites": [["Ag", "4e", 0, 0.1002, 0.25], ["Ga", "8f", 0.1304, 0.4233, 0.1601], ["As", "4e", 0, 0.8052, 0.25], ["O", "8f", 0.0981, 0.2683, 0.0221], ["O", "8f", 0.1216, 0.4431, 0.4711], ["O", "8f", 0.1303, 0.1008, 0.6951]], "relaxed_in": "r²SCAN", "starting_structure": "a calculated one from the Alexandria database"}, "values": {"sites": {"Ag": {"Vzz_1e21_V_per_m2": -8.47, "asymmetry": 0.79}, "Ga": {"Vzz_1e21_V_per_m2": -4.55, "asymmetry": 0.61, "isotope": "69Ga", "quadrupole_coupling_size_MHz": 18.8, "highest_NQR_line_MHz": 9.98}, "As": {"Vzz_1e21_V_per_m2": -1.14, "asymmetry": 0.58, "Vzz_axis": "at 35° to its shortest bond (to O)", "isotope": "75As", "quadrupole_coupling_size_MHz": 8.58, "highest_NQR_line_MHz": 4.53}, "O1": {"Vzz_1e21_V_per_m2": 14.8, "asymmetry": 0.45, "isotope": "17O", "quadrupole_coupling_size_MHz": 9.15, "highest_NQR_line_MHz": 2.65}, "O2": {"Vzz_1e21_V_per_m2": 7.0, "asymmetry": 0.74, "isotope": "17O", "quadrupole_coupling_size_MHz": 4.33, "highest_NQR_line_MHz": 1.2}, "O3": {"Vzz_1e21_V_per_m2": 12.6, "asymmetry": 0.38, "isotope": "17O", "quadrupole_coupling_size_MHz": 7.79, "highest_NQR_line_MHz": 2.28}}}, "ground_state": {"method": "r²SCAN", "program": "dft", "energy_above_hull_meV_per_atom": 70, "magnetic_order": "none"}, "notes_on_the_results": {"notes": ["By Löwdin's projections, As's p orbital along the axis of Vzz holds 0.66 electrons, and the two across it 0.66 each on average. These counts move charge from anions to cations, so they compare only between sites with like neighbours, and to about 0.03 electron. In our tests an imbalance of under 0.2 electron followed the gradient poorly."]}, "run_times": {"this_property": ["r²SCAN single point with electric field gradients (20 atoms, 175 k-points): 9 s on 16 vCPUs (AMD EPYC).", "r²SCAN single point (20 atoms, 175 k-points): 12 s on 16 vCPUs (AMD EPYC).", "Together these used 5.6 vCPU-minutes."]}}